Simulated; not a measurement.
{"formula": "Ac2Pa2O7", "space_group": "Fd-3m", "property": "refractive index and optical absorption", "method": {"name": "r²SCAN by independent particles, moved to HSE06's gap, without excitons, local fields, phonons or spin–orbit coupling", "program": "dft", "known_error": "In our tests on 54 crystals with direct gaps over 1.2 eV, it missed the refractive index measured below the gap by 3% on average, while Abbe numbers were about a quarter too high, and absorption near the edge was often only half the measured."}, "notes": ["The onsets share the error of HSE06's gap. In our three tests on gaps that end in an empty f level, HSE06 without spin–orbit coupling lay 0 to 1.1 eV above the measured optical gap.", "The remaining notes are on the crystal's structure and ground state.", "Few compounds of Pa have been made, so a missing competing phase is likelier than usual.", "The ground state's two gaps alone don't show whether spin–orbit coupling has inverted the bands.", "Where empty 5f levels set the gap, that in r²SCAN can be far narrower than a hybrid functional's, and we haven't tested it against measurement.", "With spin–orbit coupling a gap in r²SCAN is usually too narrow, unless the bands are inverted, so it needn't be nearer the real one than the gap without."], "caution": "Some of these results are doubtful; see the notes after them.", "values": {"refractive_index_at_long_wavelengths": 2.83, "electronic_permittivity": 8.01, "refractive_index_at_589_nm": 1.61, "abbe_number": null, "onset_of_direct_absorption_at_1_per_μm_eV": 1.14, "onset_above_band_gap_eV": 0.1, "onset_of_direct_absorption_at_10_per_μm_eV": 1.27, "direct_absorption_at_589_nm_per_μm": 4.6, "efficiency_of_an_ideal_solar_cell_0.5_μm_thick_by_direct_absorption_percent": 29.2}, "structure": {"origin_choice": 2, "cell": {"a": 11.33}, "sites": [["Ac", "16c", 0, 0, 0], ["Pa", "16d", 0.5, 0.5, 0.5], ["O", "8a", 0.125, 0.125, 0.125], ["O", "48f", 0.4054, 0.125, 0.125]], "relaxed_in": "r²SCAN", "starting_structure": "a calculated one from the Alexandria database"}, "ground_state": {"method": "r²SCAN", "program": "dft", "energy_above_hull_meV_per_atom": 0, "magnetic_order": "none"}, "notes_on_the_results": {"notes": ["Every transition is moved up by 0.63 eV, which makes the least direct gap 1.05 eV, as in HSE06. That is also its band gap, to within 0.02 eV.", "The transition across r²SCAN's least direct gap, at Γ, is forbidden or nearly so: its Kane energy 2|p|²/m is under 0.01 eV. No transition at that point up to 3.0 eV higher has a mean Kane energy of 1 eV.", "Up to 8 eV, the mean ε₂, smoothed by 0.1 eV, has 7 peaks, of which the lowest in energy and the most prominent are 20 at 1.4 eV, 2.6 at 3.1 eV, 4.0 at 5.9 eV and 4.7 at 7.6 eV.", "Light of 589 nm lies above the direct gap, so the index there is the real part of a complex one, which we haven't tested and which can change fast with the wavelength. The index rises by 0.8904 from 656 to 486 nm, for an Abbe number of 0.7, which doesn't count, since the crystal absorbs at or near those wavelengths.", "Sunlight (AM1.5G) offers 46.1 mA/cm² above the band gap of 1.04 eV, of which a film 500 nm thick on a mirror, with no reflection at its front, absorbs 42.3. With only the radiative loss of a perfect absorber with that gap, a film's efficiency would be 29.2%. That is as uncertain as the absorption near the edge.", "The shift exceeds the gap that it corrects, so the strength of the absorption near the edge is uncertain. If p, d or f levels of Pa form a band edge, spin–orbit coupling mixes them, which can brighten a weak or forbidden transition, though not one that parity forbids. r²SCAN misplaces the f levels of Pa, so the transitions from or to them are unreliable.", "Spin–orbit coupling, which is left out, narrows the least direct gap by 0.22 eV, and may move the onsets by as much. The absorption at 589 nm could then be much stronger."]}, "run_times": {"this_property": ["HSE06 single point with band energies (22 atoms, 3×3×3 k-mesh, bands at 3 k-points): 4.9 min on 32 vCPUs (Intel Xeon).", "r²SCAN single point with independent-particle optics, 2 runs (22 atoms, 5×5×5 k-mesh): 69 s (1 k-point for the optics, 123 empty bands) and 21 min (170 empty bands, k·p interpolation between the k-points) on 4 vCPUs (Intel Xeon).", "Together these used 4.1 vCPU-hours."]}}